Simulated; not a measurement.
{"formula": "Y3Ru2Cu", "space_group": "P4/mmm", "property": "relaxed structure and formation energy", "method": {"name": "r²SCAN", "program": "dft", "known_error": "On alloys and other crystals with few anions or none in our tests, it missed measured formation enthalpies by 0.05 eV per atom and volumes by 1.5% on average. Its competing phases and elements may have used any of our builds. Put on one zero, their energies agreed within 0.13 meV per atom in nine of ten, but about one magnetic run in fifty ended in another state."}, "notes": ["A learned potential took the relaxation's first steps, and DFT finished it. No distortion of lower symmetry was looked for, except any that an order of spins or orbitals brings, so the crystal may be unstable against one.", "The hull is built from a list of measured and predicted phases of these elements, in the same method. Most of those were relaxed by a learned potential and then loosely by DFT, which in a few left the potential's cell as it was.", "In our tests the cohesive energies of 22 transition metals missed by 0.4 eV per atom on average, and a compound carries its elements' errors in proportion.", "The states at the Fermi level are averaged over about 0.1 eV.", "A label such as Y1 counts that element's sites, in the structure's order.", "The formation energy is relative to hcp Y (ferromagnetic in r²SCAN, unlike the real metal; the moments lower that metal by about 40 meV per Y atom), hcp Ru and fcc Cu.", "Our list of phases has no other structure of this formula, so none was compared."], "values": {"formation_energy_eV_per_atom": -0.318, "energy_above_hull_meV_per_atom": 7, "cohesive_energy_eV_per_atom": 5.13, "band_gap_eV": 0.0, "states_at_fermi_level_per_eV_per_atom": 0.53, "unenhanced_sommerfeld_coefficient_mJ_per_K2_per_mol_of_atoms": 1.26, "density_g_per_cm3": 7.36, "volume_Å3_per_atom": 20.02, "magnetic_order": "none", "dimensions_of_bonding": 3, "is_polar": false, "nearest_neighbours_Å": {"Y–Ru": 2.9, "Y–Cu": 3.02}, "neighbours": {"Y1": "8 Ru at 2.97 Å and 6 Y (2 at 3.37 and 4 at 3.40 Å)", "Y2": "4 Ru at 2.90 Å, 4 Cu at 3.02 Å and 6 Y (1 at 3.37, 4 at 3.40 and 1 at 3.67 Å)", "Ru": "8 Y (4 at 2.90 and 4 at 2.97 Å), 4 Ru at 3.40 Å and 1 Cu at 3.45 Å", "Cu": "8 Y at 3.02 Å, 4 Cu at 3.40 Å and 2 Ru at 3.45 Å"}, "lowest_mixture_of_other_formulas": [{"formula": "Y4Ru3Cu", "space_group": "P4/mmm", "share_of_atoms": 0.667, "formation_energy_eV_per_atom": -0.329, "structure_is_from": "Alexandria"}, {"formula": "Y2RuCu", "space_group": "P4/mmm", "share_of_atoms": 0.333, "formation_energy_eV_per_atom": -0.316, "structure_is_from": "OQMD"}], "energy_above_that_mixture_meV_per_atom": 7}, "structure": {"cell": {"a": 3.398, "c": 10.407}, "sites": [["Y", "1a", 0, 0, 0], ["Y", "2g", 0, 0, 0.3237], ["Ru", "2h", 0.5, 0.5, 0.1683], ["Cu", "1d", 0.5, 0.5, 0.5]], "relaxed_in": "r²SCAN", "before_relaxation": {"source": "a calculated one from the Open Quantum Materials Database", "space_group": "P4/mmm", "cell": {"a": 3.409, "c": 10.49}, "sites": [["Y", "1a", 0, 0, 0], ["Y", "2g", 0, 0, 0.3229], ["Ru", "2h", 0.5, 0.5, 0.1689], ["Cu", "1d", 0.5, 0.5, 0.5]]}}, "notes_on_the_results": {"notes": ["The relaxed crystal is itself among the listed phases, one from OQMD.", "No lower state came from starting with parallel or opposed spins."]}, "run_times": {"relaxation_and_ground_state": ["The learned potential PET-MAD, first guess at the structure, which DFT may not use (6 atoms): 15 s on 4 vCPUs (AMD EPYC).", "r²SCAN single point, 11 runs: from 6 s (6 atoms, 256 k-points, light settings) to 27 s (12 atoms, 128 k-points, spin-polarised, light settings) on 4 vCPUs (AMD EPYC), summing to 2.6 min.", "r²SCAN relaxation (6 atoms, 324 k-points, 6 steps): 19 s on 4 vCPUs (AMD EPYC).", "r²SCAN single point with band energies (6 atoms, 384 k-points, bands at 196 k-points): 13 s on 4 vCPUs (AMD EPYC).", "Together these used 14 vCPU-minutes."]}}